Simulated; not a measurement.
{"property": "XPS core-level shifts at a defect", "host": "α-Al₂O₃", "formula": "Al2O3", "space_group": "R-3c", "defect": "Hf on a site of Al next to an interstitial O", "symbol": "Hf_Al–O_i(+1)", "charge": 1, "series": ["Core-level shifts of Hf in α-Al₂O₃", "Core-level shifts of the host's atoms around a guest on a site of Al next to an interstitial O in α-Al₂O₃"], "method": "Every value is calculated by DFT, and not measured, in the plane-wave PAW program VASP 6.6.1. The cell has 190 sites, on a lattice from r²SCAN in our DFT code, with one mean-value k-point, a cutoff of 410 eV and the PAW files Al_GW, Hf_sv_GW and O. The start is the lowest state of this charge in an earlier search of many sites, shapes and spins, in r²SCAN and HSE06. Its relaxation is in the meta-GGA r²SCAN, as a closed shell. That state's bonds, charges and core levels are used to choose at most three atoms, within 5.5 Å of the defect. On that structure, r²SCAN, the screened hybrid HSE06 and the GGA PBEsol give each one's binding energy as the difference of two total energies (ΔSCF), without and with a whole core hole. Its electron leaves the cell, the valence electrons relax, and the atoms and the other core electrons are held. The hole has no spin, and there is no spin–orbit coupling. Such an energy holds a constant of the PAW file, so only its shift is given, from a reference in the same supercell. Our own code aligns each cell with the perfect one by its far atoms' core levels, and takes out the potential of a charged defect's images, as Kumagai and Oba's point charges (Phys. Rev. B 89, 195205) in the crystal's calculated static permittivity. Bader charges are from critic2, with the smooth valence density summed in the whole density's basins, so they can differ from all-electron ones. The warm-ups start from neutral atoms' density, which in a charged cell draws a harmless warning from VASP's mixer (BRMIX).", "definitions": "A positive shift is to a higher binding energy. It's that between two peaks of one sample, with one Fermi level, in the limit of few defects. A defect that moves the Fermi level also moves all the peaks together, which isn't counted. A charged defect's own potential is counted, with no screening by free carriers or by a nearby defect of the other sign. The initial-state part is from the Kohn–Sham core level in the ground state, and the screening part is the rest, which is negative where the electrons screen the hole better than at the reference. The final state is the one that an SCF with a closed shell reached, and there are no satellites, widths or intensities. Few atoms lie beside a dilute defect, so a shift doesn't show that its peak could be seen. A small v is a vacancy.", "lab_check": "This method missed its lab check, whose mark was a mean miss of 25%. On 36 shifts of a host's atom with one or two known bonds changed, r²SCAN's mean miss was 0.63 eV, or 56% of the measured shifts' mean size (59% in HSE06 and 52% in PBEsol). Of the 34 that were measured at 0.3 eV or more, it gave 33 the right sign and 1 almost no shift, but it gave the smaller shift of Si–H in silicon the wrong sign. All are lines of O, C, Si, Ge or As, so no metal's line was checked, and none was measured at a lone defect in a bulk crystal. They are of the same bond at a surface, at an interface or in a film, where its strain, screening and charge differ. Our shift was too large in 13 of the 14 where our defect was charged (mostly O–H), and too small in 15 of the 22 where it was neutral. On 6 shifts between two forms of a guest, mostly in heavily doped or implanted samples, r²SCAN's mean miss was 2.55 eV (89%), with every sign right. Most of that miss is from two shifts in SiO₂ between forms of opposite charge, which it made about 2.5 times too large.", "known_error": "In our tests in r²SCAN, a cell about twice as large moved 35 shifts at 16 charged defects by a mean 0.02 eV (1.5% of their mean size) and at most 0.08, and 12 shifts at 6 neutral ones by a mean 0.04 eV (6%) and at most 0.15, at a deep defect in silicon. A cutoff of 600 eV with harder PAW files for the light elements moved 20 shifts by a mean 0.01 eV (0.7%). Like atoms' core levels in the perfect cells differ by up to 0.04 eV, and mostly by under 0.01, so a shift of under 0.1 eV means little. Searching 61 defects again, with three times the random moves, found a lower state at 7 of their 183 stable charges (4%).", "notes": ["In our tests on a few gas molecules, this PAW file for Hf, with its frozen core, made Hf 4f shifts from the HfO₂ molecule's line about 0.3 eV (19%) larger than all-electron ΔSCF's in PySCF."], "lines": [{"line": "Hf 4f", "atom": "Hf2", "which": "the defect's own Hf", "neighbours_in_r²SCAN": "7 O at 1.99 to 2.25 Å", "Bader_charge_in_r²SCAN_e": 2.6, "against": "the line of Hf_Al(+1) in the same crystal", "shift_eV": {"r²SCAN": -0.15, "HSE06": -0.14, "PBEsol": -0.16}, "agreement_between_methods": "The three methods agree on the sign. They span 0.02 eV, or 13% of their mean size.", "parts_in_r²SCAN_eV": {"initial_state": -0.07, "screening": -0.08}, "alignment_and_images_included_in_r²SCAN_eV": 0.04, "reference_sites_in_r²SCAN": [{"neighbours": "6 O at 1.97 to 2.12 Å", "Bader_charge_e": 2.6}]}, {"line": "O 1s", "atom": "O1", "which": "part of the defect itself, on no site of O's own or sharing one", "neighbours_in_r²SCAN": "1 O at 1.43 Å, 1 Al at 1.73 Å and 1 Hf at 2.25 Å", "Bader_charge_in_r²SCAN_e": -0.76, "against": "the line of O in the perfect crystal", "shift_eV": {"r²SCAN": 1.99, "HSE06": 2.19, "PBEsol": 1.92}, "agreement_between_methods": "The three methods agree on the sign. They span 0.27 eV, or 13% of their mean size.", "parts_in_r²SCAN_eV": {"initial_state": 2.17, "screening": -0.18}, "alignment_and_images_included_in_r²SCAN_eV": 0.47, "reference_sites_in_r²SCAN": [{"neighbours": "4 Al at 1.86 to 1.97 Å", "Bader_charge_e": -1.67}]}, {"line": "O 1s", "atom": "O3", "which": "of the O at and around the defect, the one with the largest initial-state shift, which is bonded to the defect's own O", "neighbours_in_r²SCAN": "1 O at 1.43 Å and 3 Al at 1.87 to 1.99 Å", "Bader_charge_in_r²SCAN_e": -0.94, "against": "the line of O in the perfect crystal", "shift_eV": {"r²SCAN": 2.81, "HSE06": 2.95, "PBEsol": 2.73}, "agreement_between_methods": "The three methods agree on the sign. They span 0.22 eV, or 8% of their mean size.", "parts_in_r²SCAN_eV": {"initial_state": 3.12, "screening": -0.31}, "alignment_and_images_included_in_r²SCAN_eV": 0.46, "reference_sites_in_r²SCAN": [{"neighbours": "4 Al at 1.86 to 1.97 Å", "Bader_charge_e": -1.67}]}], "structure_in_r²SCAN": {"shape": "One O lies between the sites, with 1 O at 1.43 Å, 1 Al at 1.73 Å and 1 Hf at 2.25 Å. One Hf lies on a 6-fold site of Al, with 7 O at 1.99 to 2.25 Å. Those two atoms are 2.25 Å apart. Of the host's other atoms, these have drawn apart: Al–O from 1.86 to 2.59 Å.", "largest_force_eV_per_Å": 0.02, "triplet_above_the_closed_shell_at_this_structure_and_k_point_eV": 5.12, "nearest_and_most_shifted_atoms": {"columns": "atom, x, y and z (Å from the defect's middle), Bader charge (e), and initial-state shift (eV; Al 2p, Hf 4f and O 1s) from its own site in the perfect crystal, or for one of the defect's own atoms from its reference", "rows": ["O1 -1.069 0.272 0.211 -0.76 +2.17", "Hf2 1.069 -0.272 -0.210 +2.60 -0.07", "O3 -2.019 -0.765 0.450 -0.94 +3.12", "Al4 -1.040 1.373 1.547 +2.50 +0.03", "O5 0.219 -1.899 0.555 -1.54 +0.86", "O6 0.643 1.477 0.643 -1.52 +0.54", "O7 2.965 -0.422 0.554 -1.56 +0.65", "O8 -0.252 -0.483 -1.828 -1.56 +0.58", "O9 1.956 1.006 -1.665 -1.58 +0.57", "O10 2.006 -1.605 -1.678 -1.60 +0.50", "Al11 -1.248 -1.904 -0.908 +2.51 +0.75", "O12 -2.041 2.566 0.586 -1.67 +0.22", "O13 -0.363 -0.188 2.658 -1.67 +0.54", "O14 -2.787 0.912 -1.641 -1.67 +0.44", "Al15 -1.115 -1.768 1.912 +2.51 +0.66", "Al16 -3.627 -0.326 -0.406 +2.51 +0.46", "O17 -2.530 1.090 2.678 -1.67 +0.63", "O18 -0.308 2.415 2.790 -1.67 +0.60"]}, "references": {"Hf_Al(+1)": "One Hf lies on a 6-fold site of Al, with 6 O at 1.97 to 2.12 Å."}, "primitive_cell_Å": ["-4.7596 0.0000 0.0000", "2.3798 -4.1219 0.0000", "-2.3798 1.3740 4.3321"], "supercell_matrix": [[-2, -3, -1], [0, 2, -1], [3, 0, -1]], "nearest_image_Å": 12.7}, "run_times": ["r²SCAN relaxation in VASP, with core levels and a triplet's single point, 2 runs (190 to 191 atoms): 552 to 558 s each on 16 vCPUs (AMD EPYC).", "r²SCAN relaxation of the perfect cell in VASP, with core levels and Bader charges (190 atoms): 284 s on 16 vCPUs (AMD EPYC).", "r²SCAN single point in VASP, and its Bader charges in critic2, 3 runs (190 to 191 atoms): 226 to 287 s each on 16 vCPUs (AMD EPYC, Intel Xeon).", "r²SCAN single points without a core hole and with each, in VASP, from a semilocal warm-up, 3 runs (190 to 191 atoms): 305 to 1,125 s each on 16 vCPUs (AMD EPYC, Intel Xeon).", "HSE06 single point without a core hole, in VASP, from a semilocal warm-up, 3 runs (190 to 191 atoms): 979 to 1,500 s each on 16 vCPUs (AMD EPYC).", "HSE06 single point with a core hole, in VASP, from a semilocal warm-up, 5 runs (190 to 191 atoms): 1,090 to 1,509 s each on 16 vCPUs (AMD EPYC, Intel Xeon).", "PBEsol single points without a core hole and with each, in VASP, from a semilocal warm-up, 3 runs (190 to 191 atoms): 247 to 600 s each on 16 vCPUs (AMD EPYC).", "PBEsol single point without a core hole, in VASP, from a semilocal warm-up (190 atoms): 63 s on 16 vCPUs (Intel Xeon)."]}